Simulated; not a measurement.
{"guest": "F", "face": "tetragonal MoSi₂(112)", "about": "F on the face and between the atoms under it. That bears on whether it gathers at the face of a growing film of MoSi2, or is buried in it. The face was cut from the crystal with a = 3.22, c = 7.87 Å, with Si outermost. Its outer atoms shift off their symmetric places, in patterns that lie within 0.02 eV a cell of one another.", "coverage": "8 F atoms in the cell, or 9.7 on each nm². One goes under the face while the others stay on their sites.", "method": "Plane-wave PAW DFT in VASP 6.6.1, with its usual datasets at 450 eV. rev-vdW-DF2 made the structures, from the proposals of the learned potential PET-MAD. RPBE, BEEF-vdW and r²SCAN+rVV10 are single points on those, with all lengths scaled to each one's own lattice. The face is an ideal one, in a small cell with no other defect, and energies are electronic unless they say otherwise. The slab is Mo20Si48, 10.3 Å thick with its lowest 20 atoms held, in a cell of 0.83 nm² by 24 Å. Its k-mesh is 3×2 shifted for structures and 4×4 shifted for energies, which are extrapolated from a Gaussian smearing of 0.2 eV, and have a dipole correction. The slab's runs have no spin, and each state was tested for a magnet from one start in rev-vdW-DF2. As the clean slab relaxed, an atom moved by 0.34 Å from the ideal cut. Against rev-vdW-DF2's, lengths are +0.5% in RPBE, +0.0% in BEEF-vdW, -0.5% in r²SCAN+rVV10. A depth is measured from the surface that a ball of radius 4 Å traces as it rolls over the film's nuclei. An atom is on the face where that is negative, shallow down to 2.15 Å, and deep from there to 4.3 Å.", "search": "PET-MAD relaxed 64 layers on the lone atom's sites, and DFT 3 of them. The layer is the lowest whose atoms all stay apart and on the face. The atom that goes under is PET-MAD's most weakly bound, among those whose removal moves no other by over 0.9 Å, if there are any. PET-MAD relaxed 480 starts of that atom, on the face and under it, and found 92 minima that leave the other atoms on their sites. DFT relaxed the lowest few of each zone, and also started in up to three shallow holes where PET-MAD has no minimum. A zone's state is the lowest that ended there. Any structure in which whole planes of the film had slid was set aside, even if lower, since these values are for the unfaulted film. PET-MAD then tried 96 bands between near minima, and 48 pushes of the atom. A top is the highest saddle that DFT converged on the lowest route that was found between two states, and was followed down on both sides. A route may begin at any site on the face whose depth is less than −0.8 Å, since moves along the face are taken to be easier. A lower state or route may exist, and a hop this near the face needn't have the bulk's barrier. Last, as a test, each buried state with a film atom over 0.6 Å off its clean site was shaken at random, by about 0.08 Å an atom, and relaxed again. One such shake can miss an unstable state.", "known_errors": ["Our check against measurements, mostly quoted ones, had only lone atoms in pure metals, with no halogen and only two on a lattice site. It added the interstitials' zero-point energies. For the deepest H's energy against the enthalpy of solution in the bulk, in 14 cases (H), rev-vdW-DF2 was off by a mean 0.11 eV (24% of their mean size), and by 21% in the changes between them, which met our mark. The first figure is 42% in RPBE, 52% in BEEF-vdW and 23% in r²SCAN+rVV10. For the face's state against the deepest, beside the enthalpy of segregation, in 15 cases (C, S, Si and H), rev-vdW-DF2 was off by a mean 0.29 eV (23% of their mean size), and by 56% in the changes between them, which missed our mark. The first figure is 25% in RPBE, 25% in BEEF-vdW and 30% in r²SCAN+rVV10. Those on a lattice site were off by 0.70 eV (50%) and 0.75 eV (79%), against measurements that we had marked beforehand as weak.", "For the barriers against measured ones, most of which are of diffusion in the bulk and were set beside the inner hop's, in 15 cases (C, H, N and O), rev-vdW-DF2 was off by a mean 0.24 eV (18% of their mean size), and by 34% in the changes between them, which missed our mark. The first figure is 17% in RPBE, 19% in BEEF-vdW and 19% in r²SCAN+rVV10.", "In random samples, the differences between a case's states and tops moved by a mean 0.01 eV (1% of their mean size) and at most 0.10 eV, in 174 cases, with two more k-points each way in rev-vdW-DF2. Lone atoms' formation energies then moved by a mean 0.01 eV (1% of their mean size) and at most 0.14 eV, in 171 cases. The Bader charges' grid wasn't tested.", "Our DFT code, a second code with its own datasets, differed on the energies between states and tops by a mean 0.02 eV (1% of their mean size) and at most 0.14 eV, in 122 cases, and in r²SCAN+rVV10 by a mean 0.02 eV (1% of their mean size) and at most 0.15 eV, in 122 cases. It didn't repeat the formation energies.", "On lattice sites, a larger slab moved those differences in rev-vdW-DF2 by a mean 0.11 eV (13% of their mean size) and at most 0.53 eV, in 18 cases, and the formation energies by a mean 0.09 eV (5% of their mean size) and at most 0.59 eV, in 20 cases.", "Between the atoms, a larger slab moved those differences in rev-vdW-DF2 by a mean 0.08 eV (4% of their mean size) and at most 0.37 eV, in 9 cases, and the formation energies by a mean 0.05 eV (4% of their mean size) and at most 0.20 eV, in 9 cases.", "With three times the starts, on the same potential, 1 of 119 states and 1 of 15 tops were new or over 0.05 eV lower."], "states": {"on the face": {"mean_formation_energy_eV": {"from": "HF less ½ H2, in the gas", "rev-vdW-DF2": -1.19, "RPBE": -0.93, "BEEF-vdW": -1.16, "r²SCAN+rVV10": -1.37, "range": "0.44 eV, 38% of their mean size", "signs": "agree"}, "in_rev-vdW-DF2": {"depth_Å": -1.61, "height_over_the_clean_face's_outermost_atoms_Å": 2.13, "nearest_neighbours_Å": {"Si": [1.61]}, "nearest_other_guest_Å": 2.48, "bader_charge_e": -0.81, "largest_move_of_a_film_atom_Å": 1.05, "strain_energy_of_the_film_without_its_guests_on_the_structures_mesh_eV": 3.91, "wavenumbers_cm-1": "111 208 662", "it_and_its_neighbours_Å": "F 0.00 0.00 2.13; Si 0.02 -0.44 0.58; F -0.62 -4.55 2.13; F -0.34 2.48 0.77; F -0.29 -2.06 0.77; F 4.21 2.48 0.77; F 4.26 -2.06 0.77; F -0.62 4.54 2.13; F -4.55 0.00 2.13"}}, "shallow": {"in_rev-vdW-DF2": {"depth_Å": 1.72, "height_over_the_clean_face's_outermost_atoms_Å": -2.31, "nearest_neighbours_Å": {"Si": [1.76], "Mo": [2.15]}, "nearest_other_guest_Å": 4.01, "bader_charge_e": -0.94, "largest_move_of_a_film_atom_Å": 1.36, "strain_energy_of_the_film_without_its_guests_on_the_structures_mesh_eV": 5.8, "wavenumbers_cm-1": "245 320 468", "it_and_its_neighbours_Å": "F 0.00 0.00 -2.31; Si 0.00 -0.39 -0.59; Mo 0.01 1.99 -3.10; F -2.72 -2.78 2.22; F -2.30 4.32 0.83; F -2.52 -0.17 0.81; F 2.22 4.30 0.81; F 2.54 -0.19 0.93; F 1.76 -2.76 2.23; F 2.69 1.92 2.24"}}, "deep": {"in_rev-vdW-DF2": {"depth_Å": 2.55, "height_over_the_clean_face's_outermost_atoms_Å": -3.06, "nearest_neighbours_Å": {"Si": [1.79], "Mo": [2.14, 2.15]}, "nearest_other_guest_Å": 4.15, "bader_charge_e": -0.92, "largest_move_of_a_film_atom_Å": 1.42, "strain_energy_of_the_film_without_its_guests_on_the_structures_mesh_eV": 5.87, "wavenumbers_cm-1": "340 377 442", "it_and_its_neighbours_Å": "F 0.00 0.00 -3.06; Si -1.07 0.18 -1.64; Mo -0.68 0.14 -5.09; Mo 1.68 1.34 -3.03; F -1.02 -3.47 2.25; F -0.66 3.67 0.89; F -0.80 -0.87 0.92; F 3.86 3.62 0.81; F 3.93 -0.88 0.83; F 3.56 -3.34 2.22; F 3.48 1.17 2.15"}}}, "barriers": {"rates": "By transition-state theory for one atom, at kT/h over the highest in free energy of the top and the two states, with no tunnelling or count of equivalent paths. Only that atom vibrates, harmonically and as in rev-vdW-DF2, with modes under 50 cm⁻¹ raised to that. At a top it has the two modes across its own motion.", "°C": [200, 300, 400], "from the face to the shallow state": {"route": "PET-MAD's route has 1 saddle. DFT tried the tops of 2 routes.", "inward": {"rev-vdW-DF2_zero_point_change_to_the_top_eV": -0.02, "rev-vdW-DF2_prefactor_at_300_°C_per_s": "3.2e+12"}, "outward": {"barrier_eV": {"rev-vdW-DF2": 0.64, "RPBE": 0.58, "BEEF-vdW": 0.62, "r²SCAN+rVV10": 0.85, "range": "0.27 eV, 40% of their mean size"}, "rev-vdW-DF2_zero_point_change_to_the_top_eV": -0.02, "rev-vdW-DF2_prefactor_at_300_°C_per_s": "7.0e+12", "log10_rate_constant_per_s": {"rev-vdW-DF2": [6.2, 7.4, 8.2], "RPBE": [6.8, 7.9, 8.7], "BEEF-vdW": [6.4, 7.5, 8.3], "r²SCAN+rVV10": [4.0, 5.6, 6.7], "range": [2.8, 2.3, 2.0]}}, "top_in_rev-vdW-DF2": {"depth_Å": 1.67, "height_over_the_clean_face's_outermost_atoms_Å": -2.31, "nearest_neighbours_Å": {"Si": [1.79], "Mo": [2.09]}, "nearest_other_guest_Å": 3.9, "bader_charge_e": -0.94, "largest_move_of_a_film_atom_Å": 1.4, "strain_energy_of_the_film_without_its_guests_on_the_structures_mesh_eV": 6.31, "wavenumbers_cm-1": "219 492", "it_and_its_neighbours_Å": "F 0.00 0.00 -2.31; Si 0.03 -0.96 -0.80; Mo 0.06 1.93 -3.11; F -3.21 -2.26 2.33; F -2.48 4.30 0.74; F -2.39 -0.25 0.76; F 1.82 4.50 1.57; F 2.48 -0.24 0.80; F 1.33 -2.81 2.09; F 2.27 1.75 2.25"}, "minima_on_its_two_sides_in_rev-vdW-DF2": {"outer": {"is": "on the face", "depth_Å": -1.27, "eV_against_the_top_on_the_structures_mesh": -4.4}, "inner": {"is": "shallow", "depth_Å": 1.72, "eV_against_the_top_on_the_structures_mesh": -0.57}}}, "from the shallow state to the deep state": {"route": "PET-MAD's route has 2 saddles, of which DFT tried the highest 2. DFT tried the tops of 2 routes.", "inward": {"barrier_eV": {"rev-vdW-DF2": 1.23, "RPBE": 1.21, "BEEF-vdW": 1.28, "r²SCAN+rVV10": 1.34, "range": "0.13 eV, 10% of their mean size"}, "rev-vdW-DF2_zero_point_change_to_the_top_eV": -0.01, "rev-vdW-DF2_prefactor_at_300_°C_per_s": "4.9e+12", "log10_rate_constant_per_s": {"rev-vdW-DF2": [-0.3, 2.0, 3.6], "RPBE": [-0.1, 2.1, 3.7], "BEEF-vdW": [-0.9, 1.5, 3.2], "r²SCAN+rVV10": [-1.5, 1.0, 2.8], "range": [1.4, 1.1, 0.9]}}, "outward": {"barrier_eV": {"rev-vdW-DF2": 0.52, "RPBE": 0.53, "BEEF-vdW": 0.54, "r²SCAN+rVV10": 0.59, "range": "0.07 eV, 13% of their mean size"}, "rev-vdW-DF2_zero_point_change_to_the_top_eV": -0.02, "rev-vdW-DF2_prefactor_at_300_°C_per_s": "6.6e+12", "log10_rate_constant_per_s": {"rev-vdW-DF2": [7.5, 8.5, 9.1], "RPBE": [7.4, 8.3, 9.0], "BEEF-vdW": [7.2, 8.2, 8.9], "r²SCAN+rVV10": [6.7, 7.8, 8.6], "range": [0.8, 0.7, 0.5]}}, "top_in_rev-vdW-DF2": {"height_over_the_clean_face's_outermost_atoms_Å": -3.33, "nearest_neighbours_Å": {"Si": [1.75], "Mo": [2.04]}, "nearest_other_guest_Å": 4.51, "bader_charge_e": -0.95, "largest_move_of_a_film_atom_Å": 1.31, "strain_energy_of_the_film_without_its_guests_on_the_structures_mesh_eV": 6.36, "wavenumbers_cm-1": "355 505", "it_and_its_neighbours_Å": "F 0.00 0.00 -3.33; Si 0.82 -0.90 -4.59; Mo 0.70 1.90 -3.05; F -2.06 -2.99 2.21; F -1.70 4.02 0.86; F -1.82 -0.47 0.77; F 2.78 4.05 0.82; F 2.94 -0.48 0.87; F 2.52 -2.99 2.18; F 2.61 1.59 2.17"}, "minima_on_its_two_sides_in_rev-vdW-DF2": {"outer": {"is": "shallow", "depth_Å": 1.72, "eV_against_the_top_on_the_structures_mesh": -1.24}, "inner": {"is": "deep", "depth_Å": 2.55, "eV_against_the_top_on_the_structures_mesh": -0.52}}}}, "doubts": ["Some of these results are doubtful; see the notes after them."], "notes_on_the_results": {"doubts": ["The deep state has a whole plane of the film shifted sideways by 0.4 Å, so its energy may depend on the slab's size.", "The top before the shallow state has a whole plane of the film shifted sideways by 0.5 Å, so its energy may depend on the slab's size.", "The top before the shallow state isn't on PET-MAD's lowest route, which gave none in DFT, so it may be too high. The search hadn't ended after 170 DFT calculations.", "The top before the shallow state is mainly a motion of other atoms than the one that goes in, so its prefactors are rough.", "The top before the deep state has a whole plane of the film shifted sideways by 0.3 Å, so its energy may depend on the slab's size.", "The top before the deep state isn't on PET-MAD's lowest route, which gave none in DFT, so it may be too high. The path has a hump, at which no saddle was found."]}, "run_times": ["rev-vdW-DF2 single points on a crystal at several volumes in VASP (3 atoms): 444 s on 16 vCPUs (AMD EPYC).", "RPBE single points on a crystal at several volumes in VASP (3 atoms): 72 s on 16 vCPUs (AMD EPYC).", "BEEF-vdW single points on a crystal at several volumes in VASP (3 atoms): 454 s on 16 vCPUs (AMD EPYC).", "r²SCAN+rVV10 single points on a crystal at several volumes in VASP (3 atoms): 568 s on 16 vCPUs (AMD EPYC).", "a search with the learned potential PET-MAD, 9 runs (68 to 76 atoms): 26 to 6,715 s each on 16 vCPUs (AMD EPYC).", "rev-vdW-DF2 relaxation of a slab in VASP, with the learned potential PET-MAD choosing the steps, 23 runs (68 to 76 atoms): 380 to 3,619 s each on 16 vCPUs (AMD EPYC, Intel Xeon).", "rev-vdW-DF2 single point on a slab in VASP, with Bader's charges by critic2, 10 runs (68 to 76 atoms): 493 to 1,109 s each on 16 vCPUs (AMD EPYC, Intel Xeon).", "RPBE, BEEF-vdW and r²SCAN+rVV10 single points on a slab in VASP, 6 runs (68 to 76 atoms): 2,379 to 4,300 s each on 16 vCPUs (AMD EPYC, Intel Xeon).", "rev-vdW-DF2 test for spin in VASP (68 atoms): 1,069 s on 16 vCPUs (AMD EPYC).", "rev-vdW-DF2 test for spin, force constants of a guest, and single point without it in VASP, 5 runs (76 atoms): 1,241 to 2,985 s each on 16 vCPUs (AMD EPYC, Intel Xeon).", "rev-vdW-DF2 search for a saddle in VASP, with the learned potential PET-MAD choosing the steps, 7 runs (76 atoms): 1,037 to 6,151 s each on 16 vCPUs (AMD EPYC, Intel Xeon).", "rev-vdW-DF2 band between two minima in VASP, with the learned potential PET-MAD choosing the steps, 5 runs (76 atoms): 1,707 to 13,637 s each on 32 vCPUs (AMD EPYC).", "rev-vdW-DF2 relaxations from a saddle's two sides in VASP, with the learned potential PET-MAD choosing the steps (76 atoms): 3,946 s on 16 vCPUs (AMD EPYC).", "rev-vdW-DF2 relaxation of a molecule, and its single points in four functionals, in VASP, 2 runs (2 atoms): 132 to 278 s each on 16 vCPUs (AMD EPYC, Intel Xeon)."]}